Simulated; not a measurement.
{"formula": "Tl2BaSn2Se4", "space_group": "C2/m", "property": "electric field gradients and quadrupole couplings", "method": {"name": "r²SCAN+rVV10", "program": "dft", "known_error": "In our tests on 74 crystals, 83 quadrupole couplings of various elements lay typically 10% from the measured ones, and within 25% four times in five, though small ones can be far off."}, "notes": ["The gradients are for atoms at rest. Vzz is the tensor's principal value of largest size. A coupling is the size of eQVzz/h, for the isotope's tabulated quadrupole moment Q (Stone, IAEA, INDC(NDS)-0833, 2021). A site's number counts its element's sites in the structure's order.", "Spin–orbit coupling is left out, which can move the gradients at and beside Tl and Sn. In our tests it moved some heavy elements' by next to nothing, and Bi's in Bi₂Se₃ by over half.", "We haven't compared a gradient at Tl with measurement, so the known error doesn't cover it.", "The remaining notes are on the crystal's structure and ground state.", "Without spin–orbit coupling, a narrow gap in r²SCAN+rVV10 of a compound of Sb, Te, Hg or Tl can be too wide as well as too narrow.", "With spin–orbit coupling a gap in r²SCAN+rVV10 is usually too narrow, so it needn't be nearer the real one than the gap without."], "structure": {"cell": {"a": 18.394, "b": 4.2, "c": 8.328, "beta": 119.29}, "sites": [["Tl", "4i", 0.108, 0, 0.5589], ["Ba", "2a", 0, 0, 0], ["Sn", "4i", 0.2929, 0, 0.9201], ["Se", "4i", 0.1967, 0, 0.2799], ["Se", "4i", 0.4431, 0, 0.218]], "relaxed_in": "r²SCAN+rVV10", "starting_structure": "a calculated one from the Alexandria database"}, "values": {"sites": {"Tl": {"Vzz_1e21_V_per_m2": -8.84, "asymmetry": 0.26}, "Ba": {"Vzz_1e21_V_per_m2": -8.94, "asymmetry": 0.67, "Vzz_axis": "along a", "isotope": "137Ba", "quadrupole_coupling_size_MHz": 51.0, "highest_NQR_line_MHz": 27.3}, "Sn": {"Vzz_1e21_V_per_m2": -9.9, "asymmetry": 0.01}, "Se1": {"Vzz_1e21_V_per_m2": -19.5, "asymmetry": 0.61}, "Se2": {"Vzz_1e21_V_per_m2": 22.5, "asymmetry": 0.23}}}, "ground_state": {"method": "r²SCAN+rVV10", "program": "dft", "energy_above_hull_meV_per_atom": 61, "magnetic_order": "none"}, "run_times": {"this_property": ["r²SCAN+rVV10 single point with electric field gradients (9 atoms, 135 k-points): 44 s on 4 vCPUs (Intel Xeon)."]}}